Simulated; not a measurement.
{"formula": "Sr5Pt2Au2", "space_group": "Cmce", "property": "Bader charges", "method": {"name": "r²SCAN, with Bader's analysis of the density", "program": "our DFT code", "known_error": "In our tests on over 100 crystals, our DFT code's and VASP's mean charges of an element differed by 0.01 e in the median, and by about 0.3 e at most, in perchlorates, where our DFT code's match a calculation with all the electrons."}, "notes": ["Sites are numbered by element in the order of the structure's list, and are given only where an element's atoms differ by 0.05 e or more.", "A Bader charge is not an oxidation state: in a salt it's usually smaller, and in an alloy it also counts how the atoms share the space.", "Our own script averages the atoms' charges, and gives any maximum of the density on a bond between two like atoms of a non-metal or metalloid to those atoms.", "Electrons between the atoms, as in an electride, count as an atom's unless the density has a maximum there.", "The values leave out spin–orbit coupling."], "structure": {"cell": {"a": 15.975, "b": 8.156, "c": 8.174}, "sites": [["Sr", "4a", 0, 0, 0], ["Sr", "16g", 0.1321, 0.17, 0.3334], ["Pt", "8f", 0, 0.1216, 0.6219], ["Au", "8d", 0.2027, 0, 0]], "relaxed_in": "r²SCAN", "starting_structure": "a calculated one from the Alexandria database"}, "values": {"mean_charges_e": {"Sr": 1.32, "Pt": -1.78, "Au": -1.51}, "charges_of_unlike_sites_e": {"Sr1": 1.28, "Sr2": 1.33}, "mean_basin_volumes_Å3": {"Sr": 20.6, "Pt": 37.9, "Au": 43.7}}, "ground_state": {"method": "r²SCAN", "program": "our DFT code", "energy_above_hull_meV_per_atom": 12, "magnetic_order": "none"}, "run_times": {"this_property": ["Our DFT code, r²SCAN single point with Bader charges (18 atoms, 200 k-points): 29 s on 16 vCPUs (Intel Xeon)."]}}